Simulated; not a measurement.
{"formula": "FePd4PtP", "space_group": "P4/mmm", "property": "magnetic ground state among collinear orders", "method": {"name": "r²SCAN", "program": "dft", "known_error": "On metals of V to Ni other than oxides and halides in our tests, it told rightly whether a magnet has a net moment or is an antiferromagnet in 82 of 96, made strong magnets' net moments 14% too large on average, and gave moments to 13 of 22 that have no magnetic order. Its competing phases and elements may have used any of our builds. Put on one zero, their energies agreed within 0.13 meV per atom in nine of ten, but about one magnetic run in fifty ended in another state."}, "notes": ["The moments are spins alone, and a site's is that within a sphere whose radius is about 0.4 of its atom's shortest bond.", "The values with spin–orbit coupling rest on a further run, with no atom moved and the spins started along c. All the others leave it out.", "r²SCAN puts the magnetic metals Cr, Fe and Co too low in energy beside many of their compounds, so one that has been made can seem unstable, most of all where that element is among its competing phases.", "Plain r²SCAN's moments in the antiferromagnetic metals that we tested were about right where the measured ones are large, but 1 to 2 μB too high where those are about 2 μB or less. Plain r²SCAN also gives moments, small or large, to many metals that have no magnetic order."], "caution": "Some of these results are doubtful; see the notes after them.", "values": {"magnetic_order": "antiferromagnetic", "kind_of_order_is_decided_in_this_method": true, "net_moment_μB_per_formula_unit": 0.0, "site_moments_μB": {"Fe": [3.62, -3.62], "Pd": [0.13, -0.13], "Pt": [0.26, -0.26]}, "with_spin_orbit": {"sizes_of_spin_moments_μB": {"Fe": 3.62, "Pt": 0.25}}, "without_it_on_the_same_k_points": {"sizes_of_spin_moments_μB": {"Fe": 3.63, "Pt": 0.25}}, "list_of_orders": [{"order": "the ground state's order (spins opposed in none of the Fe–Fe pairs at 3.88 Å and all at 6.85 Å)", "energy_meV_per_magnetic_atom": -32}, {"order": "spins opposed in half of the Fe–Fe pairs at 3.88 Å and none at 6.85 Å", "energy_meV_per_magnetic_atom": -28}, {"order": "spins opposed in half of the Fe–Fe pairs at 3.88 Å and all at 6.85 Å", "energy_meV_per_magnetic_atom": -27}, {"order": "spins opposed in all of the Fe–Fe pairs at 3.88 Å and none at 6.85 Å", "energy_meV_per_magnetic_atom": -1.1}, {"order": "parallel spins", "energy_meV_per_magnetic_atom": 0}]}, "structure": {"cell": {"a": 3.875, "c": 6.862}, "sites": [["Fe", "1a", 0, 0, 0], ["Pd", "4i", 0, 0.5, 0.2913], ["Pt", "1c", 0.5, 0.5, 0], ["P", "1d", 0.5, 0.5, 0.5]], "relaxed_in": "r²SCAN", "starting_structure": "a calculated one from the Open Quantum Materials Database"}, "ground_state": {"method": "r²SCAN", "program": "dft", "energy_above_hull_meV_per_atom": 2}, "notes_on_the_results": {"notes": ["By their coarse meshes of k-points, the list's energies can be several meV off.", "Spins are parallel out to 5.48 Å, and opposed in all of the Fe–Fe pairs at 6.86 Å and in none at 7.75 Å. The spins form alternating (001) layers, 6.9 Å apart.", "This is the lowest state found from seven collinear starts. The list's distances and energies, per Fe, are from rougher runs with fewer k-points, on the structure relaxed from parallel spins. With the two compared states relaxed and with the full k-points, this state lies 28 meV per Fe below parallel spins. The list leaves out further states, from +8.9 up.", "By our own fit to the orders' energies, the couplings compete. So a non-collinear order, which this search leaves out, may be lower."]}}